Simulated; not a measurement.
{"material": "YGa₆ on SiGe(001)", "family": "metallic compounds on silicon and germanium", "design": {"semiconductor": "SiGe", "face": "(001)", "contact": "YGa6"}, "name": "YGa₆ on SiGe(001)", "semiconductor": "SiGe", "semiconductor_face": "(001)", "contact": "YGa6", "contact_structure": "relaxed from COD 1523759", "contact_space_group": "P4/nbm", "spin": "none, so any magnetic order is left out", "terminating_element": null, "segregated_element": null, "method": "Periodic cells of alternating semiconductor and contact, each with two interfaces and its own orientation of the contact, which takes the strain. The learned potential PET-MAD chose each cell's endings and arrangement. Our DFT code then relaxed all but the semiconductor's middle in r²SCAN (PAW, 480 eV). A barrier joins r²SCAN's Fermi level to the bulk's HSE06 band edges through the electrostatic potential in that middle, with spin–orbit coupling in the valence edge. It and the interface energy are means of the cell's two interfaces. The interface energy is against the bulk semiconductor and the strained contact, whose strain energy is the learned potential's, at the chemical potentials given, and against the pure element for any added atoms. A relaxation has settled once its forces are under 0.12 eV/Å and the next step promises under 0.03 eV, or once they are under 0.35 eV/Å and two steps have gained under 0.03 eV.", "check_against_measurements": {"summary": "This method failed its comparison with measurements on such contacts. Against published barriers of 12 compound contacts on Si and Ge, half of them sputtered nitrides and most with one reading, it was 0.30 eV off (root mean square). The difference between two contacts was 0.36 eV off, which is worse than the 0.26 eV of predicting none, and had the right sign in only 7 of 18 pairs that differ by 0.2 eV or more. Three of the nitrides, including the worst miss, had an amorphous layer at the interface, which the calculation lacks, but it fails without them too. SiGe and interface energies are unchecked. So these values are this method's, and aren't known to be a real contact's.", "properties": {}}, "notes": ["every interface is clean and at 0 K; the search lets the outer 3 to 4 Å of each crystal mix, which for a reactive metal can take up most or all of the contact, as that may be only 11 Å thick", "the search is short and can miss the lowest arrangement, and the barriers have no image lowering or band bending", "the k-mesh is shifted to leave out the zone's centre, so states at a band's very edge aren't sampled; a negative barrier means that the Fermi level lies in the band, and its size is rough", "VASP supplied the band edges' small steps from the k-mesh to the true extrema, and the spin–orbit shift", "SiGe is an ordered crystal, which stands for the alloy with equal parts"], "caution": "Some of these results are doubtful; see the notes after them.", "electron_barrier_eV": 0.35, "hole_barrier_eV": 0.68, "hse06_band_gap_eV": 1.03, "interface_energy_J_per_m2": 0.37, "values_are": "means over the cells", "cells_without_a_result": 0, "barrier_standard_error_eV": 0.1, "barrier_standard_error_is": "from these cells' scatter", "chemical_potentials_against_the_elements_eV": {"Si": 0.01, "Ge": 0.01, "Y": -1.26, "Ga": -0.2}, "cells": [{"contact_face": "(100)", "contact_strains_percent": [4.4, -0.8], "area_angstrom2": 92.2, "formula": "Ga72Ge54Si48Y14", "electron_barrier_eV": 0.65, "hole_barrier_eV": 0.38, "interface_energy_J_per_m2": 0.39, "rough_electron_barriers_at_the_semiconductors_upper_and_lower_faces_from_the_field_in_its_middle_eV": [0.92, 0.39], "k_mesh": [4, 2, 1], "largest_force_eV_per_angstrom": 0.038, "relaxation_settled": true, "thickest_mixed_layer_angstrom": 0.0, "contact_atoms": 86, "contact_atoms_over_3.6_angstrom_from_the_semiconductors": 65, "structure_from_the_learned_potential": {"lattice_angstrom": [[7.841, 0.0, 0.0], [0.0, 11.762, 0.0], [-2.027, -1.139, 42.555]], "species": ["Ga", "Ga", "Y", "Y", "Ga", "Ga", "Ga", "Ga", "Ga", "Ga", "Ga", "Ga", "Y", "Ga", "Ga", "Ga", "Y", "Ga", "Ga", "Ga", "Y", "Ge", "Ge", "Ge", "Ge", "Ge", "Ge", "Si", "Si", "Si", "Si", "Si", "Si", "Ge", "Ge", "Ge", "Ge", "Ge", "Ge", "Si", "Si", "Si", "Si", "Si", "Si", "Ge", "Ge", "Ge", "Ge", "Ge", "Ge", "Si", "Si", "Si", "Si", "Si", "Si", "Ge", "Ge", "Ge", "Ge", "Ge", "Ge", "Si", "Si", "Si", "Si", "Si", "Si", "Ge", "Ge", "Ge", "Ge", "Ge", "Ge", "Si", "Si", "Si", "Si", "Si", "Si", "Ge", "Ge", "Ge", "Ge", "Ge", "Ge", "Si", "Si", "Si", "Si", "Si", "Si", "Ge", "Ge", "Ge", "Ge", "Ge", "Ge", "Si", "Si", "Si", "Si", "Si", "Si", "Ge", "Ge", "Ge", "Ge", "Ge", "Ge", "Si", "Si", "Si", "Si", "Si", "Si", "Ge", "Ge", "Ge", "Ge", "Ge", "Ge", "Ga", "Ga", "Ga", "Ga", "Ga", "Ga", "Ga", "Ga", "Y", "Ga", "Ga", "Ga", "Ga", "Y", "Y", "Ga", "Ga", "Ga", "Ga", "Ga", "Ga", "Ga", "Ga", "Y", "Y", "Ga", "Ga", "Ga", "Ga", "Ga", "Ga", "Ga", "Ga", "Ga", "Ga", "Ga", "Ga", "Ga", "Ga", "Ga", "Ga", "Y", "Y", "Ga", "Ga", "Ga", "Ga", "Ga", "Ga", "Ga", "Ga", "Y", "Y", "Ga", "Ga", "Ga", "Ga", "Ga", "Ga", "Ga", "Ga", "Ga", "Ga", "Ga", "Ga"], "cartesian_positions_angstrom": [[4.772, 9.338, -15.235], [7.283, 3.51, -15.467], [5.912, 6.347, -15.456], [5.936, 0.516, -15.452], [4.762, 3.512, -15.402], [7.259, 9.27, -15.487], [0.738, 7.325, -14.242], [0.759, 1.73, -14.117], [3.25, 7.351, -14.18], [3.31, 1.783, -14.13], [0.863, 10.458, -13.772], [3.325, 9.855, -13.134], [5.94, 3.127, -12.729], [7.172, 5.967, -12.599], [4.607, 5.892, -12.653], [4.607, 0.247, -12.532], [6.26, 9.065, -12.515], [7.126, 0.291, -12.417], [0.805, 3.993, -12.199], [3.201, 3.856, -12.235], [1.891, 11.424, -11.162], [3.988, 1.942, -10.609], [7.808, 2.03, -10.589], [7.767, 6.666, -10.304], [0.078, 9.239, -10.206], [3.961, 6.57, -10.352], [3.914, 9.114, -10.399], [1.947, 5.979, -9.149], [1.984, 1.964, -9.19], [5.886, 2.01, -9.1], [5.861, 6.051, -8.968], [5.875, 9.718, -9.012], [2.044, 9.622, -8.869], [1.952, 3.955, -7.77], [5.873, 3.977, -7.699], [5.88, 0.013, -7.724], [1.98, 11.761, -7.685], [1.977, 7.717, -7.475], [5.861, 7.882, -7.482], [3.945, 0.007, -6.276], [3.905, 3.929, -6.296], [3.924, 7.834, -6.153], [-0.012, -0.004, -6.289], [0.0, 3.927, -6.295], [-0.008, 7.843, -6.179], [3.921, 1.96, -4.852], [3.921, 5.881, -4.852], [3.921, 9.802, -4.852], [0.0, 1.96, -4.852], [0.0, 5.881, -4.852], [0.0, 9.802, -4.852], [5.881, 9.802, -3.465], [5.881, 1.96, -3.465], [5.881, 5.881, -3.465], [1.96, 9.802, -3.465], [1.96, 1.96, -3.465], [1.96, 5.881, -3.465], [5.881, 0.0, -2.079], [5.881, 3.921, -2.079], [5.881, 7.841, -2.079], [1.96, 0.0, -2.079], [1.96, 3.921, -2.079], [1.96, 7.841, -2.079], [0.0, 7.841, -0.693], [0.0, 0.0, -0.693], [0.0, 3.921, -0.693], [3.921, 7.841, -0.693], [3.921, 0.0, -0.693], [3.921, 3.921, -0.693], [0.0, 9.802, 0.693], [0.0, 1.96, 0.693], [0.0, 5.881, 0.693], [3.921, 9.802, 0.693], [3.921, 1.96, 0.693], [3.921, 5.881, 0.693], [1.96, 5.881, 2.079], [1.96, 9.802, 2.079], [1.96, 1.96, 2.079], [5.881, 5.881, 2.079], [5.881, 9.802, 2.079], [5.881, 1.96, 2.079], [1.96, 7.841, 3.465], [1.96, 0.0, 3.465], [1.96, 3.921, 3.465], [5.881, 7.841, 3.465], [5.881, 0.0, 3.465], [5.881, 3.921, 3.465], [3.921, 3.921, 4.852], [3.921, 7.841, 4.852], [3.921, 0.0, 4.852], [7.841, 3.921, 4.852], [7.841, 7.841, 4.852], [7.841, 0.0, 4.852], [3.923, 5.866, 6.277], [3.922, 9.799, 6.222], [3.922, 1.978, 6.26], [7.84, 5.866, 6.255], [7.839, 9.788, 6.217], [7.84, 1.982, 6.236], [5.884, 9.78, 7.599], [1.954, 9.786, 7.592], [5.899, 2.012, 7.648], [1.94, 2.01, 7.642], [5.899, 5.838, 7.681], [1.943, 5.841, 7.676], [5.924, 0.003, 8.925], [1.914, 0.004, 8.924], [5.891, 7.829, 9.011], [1.951, 7.836, 8.999], [5.905, 3.912, 9.168], [1.934, 3.909, 9.155], [3.918, 11.765, 10.192], [3.914, 7.748, 10.374], [-0.002, 0.015, 10.374], [0.007, 7.902, 10.405], [3.912, 3.898, 10.559], [7.846, 3.924, 10.667], [3.932, 9.804, 11.504], [3.912, 1.799, 11.732], [0.012, 9.847, 11.806], [7.853, 6.061, 11.893], [3.889, 5.898, 11.933], [7.838, 1.821, 11.998], [2.148, 10.128, 13.047], [5.719, 10.102, 13.052], [2.074, 1.141, 13.182], [5.753, 1.15, 13.177], [5.901, 6.253, 13.307], [1.912, 6.257, 13.389], [1.2, 4.11, 14.565], [6.599, 4.037, 14.381], [0.016, 11.062, 14.712], [2.634, 8.335, 14.903], [5.278, 8.295, 14.915], [5.163, 2.223, 15.396], [2.657, 2.231, 15.387], [3.958, 11.125, 15.438], [3.966, 5.184, 15.368], [6.624, 6.47, 16.359], [1.304, 9.352, 16.953], [1.25, 3.469, 17.238], [6.53, 0.767, 16.941], [6.584, 9.299, 16.974], [6.602, 3.557, 17.142], [1.321, 0.778, 17.009], [1.326, 6.546, 16.424], [3.933, 2.246, 18.333], [3.937, 8.104, 18.088], [5.273, 10.958, 18.474], [5.265, 5.318, 18.385], [2.832, 11.023, 18.325], [2.786, 5.258, 18.207], [1.297, 9.561, 19.755], [1.272, 3.939, 19.968], [6.767, 1.32, 19.459], [6.836, 7.491, 19.029], [6.791, 10.205, 20.38], [6.627, 4.152, 20.177], [1.337, 0.72, 19.821], [1.303, 6.698, 19.682], [2.658, 2.336, 21.325], [2.732, 8.165, 21.296], [5.12, 2.165, 21.206], [5.22, 8.054, 21.014], [3.919, 11.034, 21.284], [3.916, 5.207, 21.246], [1.18, 9.076, 23.164], [1.073, 3.125, 23.272], [6.534, 0.634, 22.679], [6.505, 6.541, 22.589], [6.55, 9.385, 22.874], [6.514, 3.63, 22.814], [1.205, 0.396, 22.494], [1.151, 6.218, 22.325], [3.925, 2.189, 24.148], [3.955, 8.088, 24.175], [5.225, 10.907, 24.354], [5.147, 5.089, 24.296], [2.747, 11.032, 24.164], [2.658, 5.195, 24.092], [1.345, 9.606, 25.794], [1.251, 3.826, 25.823], [6.656, 1.151, 25.368], [6.68, 7.011, 25.319], [6.852, 10.305, 26.361], [6.693, 4.337, 26.337], [1.311, 0.769, 25.683], [1.334, 6.709, 25.687]]}, "structure_relaxed_in_r2scan": {"lattice_angstrom": [[7.841, 0.0, 0.0], [0.0, 11.762, 0.0], [-2.035, -1.105, 42.534]], "species": ["Ga", "Ga", "Y", "Y", "Ga", "Ga", "Ga", "Ga", "Ga", "Ga", "Ga", "Ga", "Y", "Ga", "Ga", "Ga", "Y", "Ga", "Ga", "Ga", "Y", "Ge", "Ge", "Ge", "Ge", "Ge", "Ge", "Si", "Si", "Si", "Si", "Si", "Si", "Ge", "Ge", "Ge", "Ge", "Ge", "Ge", "Si", "Si", "Si", "Si", "Si", "Si", "Ge", "Ge", "Ge", "Ge", "Ge", "Ge", "Si", "Si", "Si", "Si", "Si", "Si", "Ge", "Ge", "Ge", "Ge", "Ge", "Ge", "Si", "Si", "Si", "Si", "Si", "Si", "Ge", "Ge", "Ge", "Ge", "Ge", "Ge", "Si", "Si", "Si", "Si", "Si", "Si", "Ge", "Ge", "Ge", "Ge", "Ge", "Ge", "Si", "Si", "Si", "Si", "Si", "Si", "Ge", "Ge", "Ge", "Ge", "Ge", "Ge", "Si", "Si", "Si", "Si", "Si", "Si", "Ge", "Ge", "Ge", "Ge", "Ge", "Ge", "Si", "Si", "Si", "Si", "Si", "Si", "Ge", "Ge", "Ge", "Ge", "Ge", "Ge", "Ga", "Ga", "Ga", "Ga", "Ga", "Ga", "Ga", "Ga", "Y", "Ga", "Ga", "Ga", "Ga", "Y", "Y", "Ga", "Ga", "Ga", "Ga", "Ga", "Ga", "Ga", "Ga", "Y", "Y", "Ga", "Ga", "Ga", "Ga", "Ga", "Ga", "Ga", "Ga", "Ga", "Ga", "Ga", "Ga", "Ga", "Ga", "Ga", "Ga", "Y", "Y", "Ga", "Ga", "Ga", "Ga", "Ga", "Ga", "Ga", "Ga", "Y", "Y", "Ga", "Ga", "Ga", "Ga", "Ga", "Ga", "Ga", "Ga", "Ga", "Ga", "Ga", "Ga"], "cartesian_positions_angstrom": [[4.761, 9.319, -15.265], [7.291, 3.472, -15.502], [5.919, 6.325, -15.484], [5.94, 0.499, -15.476], [4.819, 3.454, -15.526], [7.272, 9.221, -15.429], [0.74, 7.263, -14.268], [0.762, 1.68, -14.193], [3.244, 7.356, -14.147], [3.34, 1.902, -14.094], [0.799, 10.541, -13.758], [3.288, 9.893, -13.185], [5.883, 3.159, -12.788], [7.159, 5.982, -12.622], [4.607, 5.929, -12.646], [4.586, 0.276, -12.54], [6.182, 9.024, -12.462], [7.1, 0.315, -12.418], [0.768, 4.005, -12.13], [3.174, 3.869, -12.277], [1.903, 11.431, -11.141], [4.0, 1.978, -10.61], [7.772, 2.039, -10.588], [7.767, 6.63, -10.302], [0.082, 9.198, -10.229], [3.984, 6.589, -10.344], [3.899, 9.123, -10.369], [1.967, 5.982, -9.15], [1.976, 1.965, -9.193], [5.874, 1.987, -9.079], [5.868, 6.023, -8.954], [5.882, 9.726, -9.013], [2.018, 9.626, -8.848], [1.956, 3.956, -7.767], [5.877, 3.96, -7.691], [5.885, 0.003, -7.708], [1.972, 11.772, -7.684], [1.978, 7.707, -7.477], [5.867, 7.874, -7.497], [3.943, 0.0, -6.274], [3.912, 3.926, -6.294], [3.932, 7.838, -6.154], [-0.01, -0.008, -6.277], [0.003, 3.924, -6.295], [-0.008, 7.846, -6.177], [3.921, 1.96, -4.852], [3.921, 5.881, -4.852], [3.921, 9.802, -4.852], [0.0, 1.96, -4.852], [0.0, 5.881, -4.852], [0.0, 9.802, -4.852], [5.881, 9.802, -3.465], [5.881, 1.96, -3.465], [5.881, 5.881, -3.465], [1.96, 9.802, -3.465], [1.96, 1.96, -3.465], [1.96, 5.881, -3.465], [5.881, 0.0, -2.079], [5.881, 3.921, -2.079], [5.881, 7.841, -2.079], [1.96, 0.0, -2.079], [1.96, 3.921, -2.079], [1.96, 7.841, -2.079], [0.0, 7.841, -0.693], [0.0, 0.0, -0.693], [0.0, 3.921, -0.693], [3.921, 7.841, -0.693], [3.921, 0.0, -0.693], [3.921, 3.921, -0.693], [0.0, 9.802, 0.693], [0.0, 1.96, 0.693], [0.0, 5.881, 0.693], [3.921, 9.802, 0.693], [3.921, 1.96, 0.693], [3.921, 5.881, 0.693], [1.96, 5.881, 2.079], [1.96, 9.802, 2.079], [1.96, 1.96, 2.079], [5.881, 5.881, 2.079], [5.881, 9.802, 2.079], [5.881, 1.96, 2.079], [1.96, 7.841, 3.465], [1.96, 0.0, 3.465], [1.96, 3.921, 3.465], [5.881, 7.841, 3.465], [5.881, 0.0, 3.465], [5.881, 3.921, 3.465], [3.921, 3.921, 4.852], [3.921, 7.841, 4.852], [3.921, 0.0, 4.852], [7.841, 3.921, 4.852], [7.841, 7.841, 4.852], [7.841, 0.0, 4.852], [3.92, 5.862, 6.282], [3.921, 9.796, 6.225], [3.921, 1.977, 6.264], [7.84, 5.866, 6.254], [7.84, 9.782, 6.223], [7.84, 1.983, 6.239], [5.883, 9.769, 7.604], [1.957, 9.77, 7.599], [5.899, 1.998, 7.653], [1.94, 1.992, 7.648], [5.902, 5.836, 7.683], [1.938, 5.837, 7.679], [5.925, -0.013, 8.931], [1.915, -0.017, 8.931], [5.881, 7.818, 9.026], [1.96, 7.822, 9.018], [5.904, 3.906, 9.172], [1.929, 3.902, 9.157], [3.919, 11.752, 10.191], [3.916, 7.744, 10.417], [-0.0, -0.021, 10.379], [0.005, 7.875, 10.413], [3.907, 3.905, 10.56], [7.846, 3.9, 10.672], [3.93, 9.809, 11.535], [3.916, 1.803, 11.712], [0.011, 9.811, 11.826], [7.849, 6.029, 11.911], [3.902, 5.884, 11.992], [7.84, 1.78, 11.996], [2.131, 10.108, 13.05], [5.73, 10.103, 13.05], [2.106, 1.136, 13.143], [5.728, 1.143, 13.14], [5.924, 6.294, 13.342], [1.9, 6.309, 13.399], [1.23, 4.052, 14.42], [6.631, 4.06, 14.385], [0.004, 11.299, 14.596], [2.66, 8.361, 14.93], [5.263, 8.317, 14.921], [5.18, 2.244, 15.338], [2.681, 2.239, 15.356], [3.928, 11.161, 15.392], [3.952, 5.184, 15.293], [6.6, 6.538, 16.353], [1.331, 9.513, 16.867], [1.253, 3.526, 17.117], [6.532, 0.848, 16.964], [6.622, 9.298, 16.943], [6.596, 3.514, 17.127], [1.318, 0.84, 17.018], [1.303, 6.583, 16.325], [3.927, 2.294, 18.306], [3.961, 8.156, 18.04], [5.3, 10.937, 18.395], [5.263, 5.273, 18.295], [2.851, 11.099, 18.311], [2.75, 5.338, 18.148], [1.254, 9.505, 19.593], [1.273, 3.864, 19.787], [6.716, 1.183, 19.528], [6.801, 7.385, 19.066], [6.799, 10.19, 20.42], [6.681, 4.318, 20.248], [1.329, 0.648, 19.889], [1.292, 6.646, 19.764], [2.684, 2.38, 21.244], [2.75, 8.262, 21.209], [5.161, 2.252, 21.176], [5.236, 8.098, 21.032], [3.942, 11.082, 21.242], [3.91, 5.252, 21.205], [1.225, 9.212, 23.074], [1.167, 3.274, 23.203], [6.554, 0.559, 22.57], [6.543, 6.422, 22.435], [6.577, 9.268, 22.946], [6.563, 3.549, 22.882], [1.237, 0.592, 22.577], [1.232, 6.468, 22.43], [3.945, 2.215, 24.09], [3.954, 8.099, 24.138], [5.215, 10.918, 24.275], [5.174, 5.112, 24.242], [2.746, 11.074, 24.125], [2.681, 5.23, 24.075], [1.334, 9.637, 25.75], [1.263, 3.892, 25.852], [6.633, 1.096, 25.346], [6.665, 7.04, 25.252], [6.806, 10.264, 26.284], [6.678, 4.326, 26.285], [1.274, 0.758, 25.677], [1.297, 6.699, 25.699]]}}, {"contact_face": "(001)", "contact_strains_percent": [4.5, 4.5], "area_angstrom2": 76.9, "formula": "Ga48Ge44Si40Y16", "electron_barrier_eV": 0.23, "hole_barrier_eV": 0.81, "interface_energy_J_per_m2": 0.6, "rough_electron_barriers_at_the_semiconductors_upper_and_lower_faces_from_the_field_in_its_middle_eV": [0.33, 0.13], "k_mesh": [4, 4, 1], "largest_force_eV_per_angstrom": 0.051, "relaxation_settled": true, "thickest_mixed_layer_angstrom": 1.5, "contact_atoms": 64, "contact_atoms_over_3.6_angstrom_from_the_semiconductors": 44, "structure_from_the_learned_potential": {"lattice_angstrom": [[3.921, 7.841, 0.0], [-7.841, 3.921, 0.0], [-2.099, -2.279, 40.115]], "species": ["Ga", "Ga", "Ga", "Ga", "Ga", "Y", "Ga", "Ga", "Ga", "Ga", "Ga", "Ga", "Y", "Y", "Y", "Y", "Y", "Ge", "Ge", "Ge", "Ga", "Ge", "Si", "Si", "Si", "Si", "Si", "Ge", "Ge", "Ge", "Ge", "Ge", "Si", "Si", "Si", "Si", "Si", "Ge", "Ge", "Ge", "Ge", "Ge", "Si", "Si", "Si", "Si", "Si", "Ge", "Ge", "Ge", "Ge", "Ge", "Si", "Si", "Si", "Si", "Si", "Ge", "Ge", "Ge", "Ge", "Ge", "Si", "Si", "Si", "Si", "Si", "Ge", "Ge", "Ge", "Ge", "Ge", "Si", "Si", "Si", "Si", "Si", "Ge", "Ge", "Ge", "Ge", "Ge", "Si", "Si", "Si", "Si", "Si", "Ge", "Ge", "Ge", "Ge", "Ge", "Si", "Si", "Si", "Si", "Si", "Y", "Ge", "Ge", "Ge", "Ge", "Y", "Ge", "Ga", "Y", "Y", "Ga", "Y", "Y", "Ga", "Ga", "Ga", "Ga", "Ga", "Ga", "Ga", "Ga", "Ga", "Ga", "Ga", "Ga", "Ga", "Ga", "Ga", "Ga", "Ga", "Ga", "Ga", "Ga", "Ga", "Ga", "Y", "Y", "Y", "Y", "Ga", "Ga", "Ga", "Ga", "Ga", "Ga", "Ga", "Ga", "Ga", "Ga", "Ga", "Ga"], "cartesian_positions_angstrom": [[-5.118, 3.974, -14.624], [-2.343, 8.746, -14.488], [-1.812, 2.147, -14.309], [-2.164, 5.924, -14.27], [2.137, 5.471, -14.367], [1.011, 2.575, -14.591], [0.13, 7.579, -14.364], [-0.135, -0.093, -14.271], [-4.295, 6.217, -13.045], [-0.11, 9.969, -13.19], [-3.898, 9.599, -12.67], [0.015, 5.25, -13.12], [1.936, 7.885, -11.939], [-1.823, 7.777, -11.811], [-5.891, 3.957, -11.767], [-2.003, 3.892, -11.667], [-5.901, 7.881, -11.234], [-0.032, 1.885, -10.581], [0.021, 9.795, -10.52], [-3.898, 5.867, -10.471], [-3.912, 10.152, -10.288], [-0.005, 5.985, -10.498], [-1.925, 1.94, -9.075], [-1.896, 9.811, -9.07], [-5.908, 5.804, -9.047], [-1.952, 5.878, -9.056], [1.916, 5.934, -9.012], [-5.892, 7.824, -7.672], [-1.95, 3.903, -7.657], [-1.964, 7.848, -7.649], [-5.844, 3.887, -7.596], [1.933, 7.873, -7.596], [-0.026, 7.845, -6.229], [-3.89, 3.927, -6.232], [-3.932, 7.842, -6.267], [0.005, 0.0, -6.242], [0.003, 3.916, -6.258], [-3.921, 1.96, -4.852], [-3.921, 5.881, -4.852], [-3.921, 9.802, -4.852], [0.0, 1.96, -4.852], [0.0, 5.881, -4.852], [1.96, 5.881, -3.465], [-1.96, 1.96, -3.465], [-1.96, 5.881, -3.465], [-1.96, 9.802, -3.465], [-5.881, 5.881, -3.465], [1.96, 7.841, -2.079], [-1.96, 3.921, -2.079], [-1.96, 7.841, -2.079], [-5.881, 3.921, -2.079], [1.96, 3.921, -2.079], [-3.921, 7.841, -0.693], [0.0, 0.0, -0.693], [0.0, 3.921, -0.693], [0.0, 7.841, -0.693], [-3.921, 3.921, -0.693], [-3.921, 9.802, 0.693], [0.0, 1.96, 0.693], [0.0, 5.881, 0.693], [-3.921, 1.96, 0.693], [-3.921, 5.881, 0.693], [-1.96, 5.881, 2.079], [-1.96, 9.802, 2.079], [-5.881, 5.881, 2.079], [1.96, 5.881, 2.079], [-1.96, 1.96, 2.079], [-1.96, 7.841, 3.465], [-5.881, 3.921, 3.465], [1.96, 3.921, 3.465], [1.96, 7.841, 3.465], [-1.96, 3.921, 3.465], [0.0, 3.921, 4.852], [0.0, 7.841, 4.852], [-3.921, 3.921, 4.852], [-3.921, 7.841, 4.852], [0.0, 0.0, 4.852], [-0.034, 5.877, 6.226], [-3.922, 1.967, 6.249], [-3.932, 5.881, 6.24], [-3.888, 9.789, 6.243], [0.023, 1.965, 6.259], [1.95, 5.822, 7.558], [-1.992, 5.899, 7.633], [-1.956, 1.977, 7.628], [-5.857, 5.864, 7.685], [-1.94, 9.814, 7.685], [1.994, 7.772, 8.87], [-2.016, 7.84, 9.058], [1.935, 3.937, 9.053], [-2.033, 3.954, 9.021], [-5.832, 3.92, 9.124], [0.081, 7.732, 10.278], [-3.972, 8.037, 10.507], [-0.078, -0.042, 10.406], [-0.102, 3.947, 10.454], [-3.832, 3.906, 10.644], [-5.637, 5.964, 11.633], [0.121, 5.915, 11.8], [-3.672, 10.037, 12.076], [0.386, 9.61, 11.698], [-0.844, 1.86, 11.68], [-2.282, 7.422, 12.712], [-3.47, 4.873, 13.127], [-5.546, 8.741, 13.191], [1.694, 7.797, 13.652], [-0.66, 3.988, 13.694], [0.54, 1.026, 13.862], [-1.273, 10.577, 13.971], [-5.413, 6.616, 15.263], [-0.663, 7.662, 15.406], [-4.322, 4.165, 16.377], [1.595, 5.878, 15.827], [-0.686, 1.917, 15.946], [4.164, 7.221, 15.943], [0.74, 9.726, 16.157], [-2.492, 5.802, 15.437], [-0.514, 4.47, 16.552], [-3.27, 8.658, 15.294], [-5.309, 5.859, 18.178], [-1.389, 7.306, 17.891], [-0.049, 1.905, 18.387], [-3.722, 3.797, 18.775], [1.708, 5.874, 18.404], [-1.286, 4.658, 18.855], [-3.269, 10.656, 18.382], [-4.122, 8.113, 17.678], [0.79, 8.693, 18.43], [-3.175, 6.351, 19.584], [2.756, 7.914, 19.864], [-1.26, 9.725, 19.638], [0.899, 3.876, 19.883], [-2.174, 2.782, 21.127], [-4.223, 8.974, 20.856], [-6.083, 4.874, 20.992], [-0.264, 6.885, 20.898], [-3.171, 5.976, 22.019], [2.616, 7.836, 22.331], [-1.311, 9.641, 22.078], [0.568, 3.531, 22.287], [-1.167, 5.063, 23.396], [-2.999, 10.976, 23.43], [-4.782, 7.411, 23.377], [0.71, 9.054, 23.599], [-1.908, 7.749, 23.776], [-6.655, 5.644, 23.995], [-3.974, 3.789, 23.394], [-6.195, 9.631, 23.328]]}, "structure_relaxed_in_r2scan": {"lattice_angstrom": [[3.921, 7.841, 0.0], [-7.841, 3.921, 0.0], [-2.05, -2.206, 40.14]], "species": ["Ga", "Ga", "Ga", "Ga", "Ga", "Y", "Ga", "Ga", "Ga", "Ga", "Ga", "Ga", "Y", "Y", "Y", "Y", "Y", "Ge", "Ge", "Ge", "Ga", "Ge", "Si", "Si", "Si", "Si", "Si", "Ge", "Ge", "Ge", "Ge", "Ge", "Si", "Si", "Si", "Si", "Si", "Ge", "Ge", "Ge", "Ge", "Ge", "Si", "Si", "Si", "Si", "Si", "Ge", "Ge", "Ge", "Ge", "Ge", "Si", "Si", "Si", "Si", "Si", "Ge", "Ge", "Ge", "Ge", "Ge", "Si", "Si", "Si", "Si", "Si", "Ge", "Ge", "Ge", "Ge", "Ge", "Si", "Si", "Si", "Si", "Si", "Ge", "Ge", "Ge", "Ge", "Ge", "Si", "Si", "Si", "Si", "Si", "Ge", "Ge", "Ge", "Ge", "Ge", "Si", "Si", "Si", "Si", "Si", "Y", "Ge", "Ge", "Ge", "Ge", "Y", "Ge", "Ga", "Y", "Y", "Ga", "Y", "Y", "Ga", "Ga", "Ga", "Ga", "Ga", "Ga", "Ga", "Ga", "Ga", "Ga", "Ga", "Ga", "Ga", "Ga", "Ga", "Ga", "Ga", "Ga", "Ga", "Ga", "Ga", "Ga", "Y", "Y", "Y", "Y", "Ga", "Ga", "Ga", "Ga", "Ga", "Ga", "Ga", "Ga", "Ga", "Ga", "Ga", "Ga"], "cartesian_positions_angstrom": [[-5.166, 4.009, -14.574], [-2.398, 8.629, -14.492], [-1.768, 2.157, -14.236], [-2.15, 5.967, -14.241], [2.078, 5.596, -14.513], [1.072, 2.658, -14.592], [0.221, 7.601, -14.358], [-0.162, -0.039, -14.273], [-4.271, 6.106, -12.948], [-0.155, 9.948, -13.245], [-3.974, 9.618, -12.753], [0.012, 5.249, -13.104], [1.949, 7.898, -11.834], [-1.866, 7.817, -11.776], [-5.928, 3.921, -11.665], [-2.024, 3.888, -11.635], [-5.91, 7.883, -11.213], [-0.044, 1.918, -10.507], [0.016, 9.821, -10.49], [-3.906, 5.879, -10.428], [-3.91, 9.925, -10.331], [-0.012, 6.03, -10.481], [-1.948, 1.941, -9.021], [-1.902, 9.809, -9.05], [-5.93, 5.824, -9.012], [-1.942, 5.879, -9.047], [1.918, 5.927, -9.008], [-5.895, 7.832, -7.649], [-1.952, 3.911, -7.638], [-1.954, 7.837, -7.645], [-5.855, 3.887, -7.6], [1.936, 7.857, -7.596], [-0.019, 7.842, -6.226], [-3.899, 3.926, -6.231], [-3.922, 7.843, -6.262], [0.002, -0.004, -6.241], [-0.002, 3.917, -6.246], [-3.921, 1.96, -4.852], [-3.921, 5.881, -4.852], [-3.921, 9.802, -4.852], [0.0, 1.96, -4.852], [0.0, 5.881, -4.852], [1.96, 5.881, -3.465], [-1.96, 1.96, -3.465], [-1.96, 5.881, -3.465], [-1.96, 9.802, -3.465], [-5.881, 5.881, -3.465], [1.96, 7.841, -2.079], [-1.96, 3.921, -2.079], [-1.96, 7.841, -2.079], [-5.881, 3.921, -2.079], [1.96, 3.921, -2.079], [-3.921, 7.841, -0.693], [0.0, 0.0, -0.693], [0.0, 3.921, -0.693], [0.0, 7.841, -0.693], [-3.921, 3.921, -0.693], [-3.921, 9.802, 0.693], [0.0, 1.96, 0.693], [0.0, 5.881, 0.693], [-3.921, 1.96, 0.693], [-3.921, 5.881, 0.693], [-1.96, 5.881, 2.079], [-1.96, 9.802, 2.079], [-5.881, 5.881, 2.079], [1.96, 5.881, 2.079], [-1.96, 1.96, 2.079], [-1.96, 7.841, 3.465], [-5.881, 3.921, 3.465], [1.96, 3.921, 3.465], [1.96, 7.841, 3.465], [-1.96, 3.921, 3.465], [0.0, 3.921, 4.852], [0.0, 7.841, 4.852], [-3.921, 3.921, 4.852], [-3.921, 7.841, 4.852], [0.0, 0.0, 4.852], [-0.038, 5.879, 6.221], [-3.921, 1.969, 6.24], [-3.934, 5.887, 6.232], [-3.891, 9.788, 6.237], [0.018, 1.969, 6.26], [1.944, 5.838, 7.539], [-1.994, 5.918, 7.622], [-1.96, 1.991, 7.617], [-5.856, 5.89, 7.674], [-1.941, 9.811, 7.663], [1.992, 7.784, 8.85], [-2.003, 7.857, 9.048], [1.952, 3.97, 9.046], [-2.037, 3.971, 9.005], [-5.84, 3.927, 9.093], [0.098, 7.724, 10.263], [-3.941, 8.088, 10.491], [-0.082, -0.041, 10.373], [-0.112, 3.98, 10.425], [-3.853, 3.868, 10.604], [-5.63, 6.017, 11.564], [0.115, 5.928, 11.815], [-3.642, 10.136, 12.121], [0.458, 9.607, 11.669], [-0.837, 1.879, 11.62], [-2.375, 7.428, 12.766], [-3.478, 4.859, 13.017], [-5.504, 8.775, 13.243], [1.644, 7.796, 13.66], [-0.668, 3.957, 13.674], [0.53, 1.001, 13.749], [-1.225, 10.562, 13.918], [-5.444, 6.602, 15.268], [-0.736, 7.58, 15.362], [-4.298, 4.099, 16.409], [1.433, 5.802, 15.812], [-0.672, 1.772, 15.891], [4.78, 7.497, 16.139], [0.744, 9.623, 16.174], [-2.56, 5.716, 15.388], [-0.637, 4.312, 16.527], [-3.403, 8.871, 15.325], [-5.266, 5.879, 18.201], [-1.326, 7.113, 17.882], [-0.014, 1.915, 18.369], [-3.755, 3.805, 18.828], [1.718, 5.907, 18.387], [-1.294, 4.549, 18.874], [-3.306, 10.53, 18.441], [-4.036, 8.077, 17.724], [0.697, 8.679, 18.465], [-3.132, 6.369, 19.64], [2.734, 7.974, 19.826], [-1.247, 9.752, 19.745], [0.922, 3.924, 19.896], [-2.221, 2.805, 21.186], [-4.213, 9.021, 20.903], [-6.098, 4.793, 20.958], [-0.201, 6.838, 20.922], [-3.2, 5.94, 22.067], [2.594, 7.815, 22.313], [-1.309, 9.571, 22.165], [0.581, 3.458, 22.274], [-1.13, 5.038, 23.378], [-3.021, 10.981, 23.443], [-4.747, 7.506, 23.436], [0.747, 9.11, 23.683], [-1.864, 7.712, 23.876], [-6.57, 5.639, 23.997], [-4.07, 3.814, 23.424], [-6.295, 9.662, 23.348]]}}, {"contact_face": "(110)", "contact_strains_percent": [4.4, -6.5], "area_angstrom2": 61.5, "formula": "Ga40Ge36Si35Y9", "electron_barrier_eV": 0.31, "hole_barrier_eV": 0.72, "interface_energy_J_per_m2": 0.31, "rough_electron_barriers_at_the_semiconductors_upper_and_lower_faces_from_the_field_in_its_middle_eV": [0.47, 0.15], "k_mesh": [4, 4, 1], "largest_force_eV_per_angstrom": 0.073, "relaxation_settled": true, "thickest_mixed_layer_angstrom": 0.0, "contact_atoms": 49, "contact_atoms_over_3.6_angstrom_from_the_semiconductors": 36, "structure_from_the_learned_potential": {"lattice_angstrom": [[7.841, 0.0, 0.0], [0.0, 7.841, 0.0], [1.925, 1.955, 40.37]], "species": ["Ga", "Ga", "Ga", "Ga", "Ga", "Ga", "Ga", "Y", "Y", "Ga", "Ga", "Ga", "Ga", "Y", "Si", "Ga", "Si", "Si", "Ge", "Ge", "Ge", "Ge", "Si", "Si", "Si", "Si", "Ge", "Ge", "Ge", "Ge", "Si", "Si", "Si", "Si", "Ge", "Ge", "Ge", "Ge", "Si", "Si", "Si", "Si", "Ge", "Ge", "Ge", "Ge", "Si", "Si", "Si", "Si", "Ge", "Ge", "Ge", "Ge", "Si", "Si", "Si", "Si", "Ge", "Ge", "Ge", "Ge", "Si", "Si", "Si", "Si", "Ge", "Ge", "Ge", "Ge", "Si", "Si", "Si", "Si", "Ge", "Ge", "Ge", "Ge", "Si", "Si", "Si", "Si", "Ge", "Ge", "Ge", "Ge", "Ga", "Ga", "Ga", "Ga", "Y", "Y", "Ga", "Ga", "Ga", "Ga", "Ga", "Ga", "Ga", "Ga", "Ga", "Ga", "Ga", "Ga", "Y", "Y", "Ga", "Ga", "Ga", "Ga", "Ga", "Ga", "Ga", "Ga", "Ga", "Ga", "Ga", "Ga", "Y", "Y"], "cartesian_positions_angstrom": [[5.037, 5.865, -16.457], [0.641, 7.628, -16.041], [3.132, 4.011, -16.047], [3.136, 7.75, -16.031], [0.639, 4.118, -16.0], [7.124, 1.954, -15.581], [4.609, 1.959, -15.472], [1.918, 1.955, -14.03], [1.922, 5.89, -13.986], [7.146, 7.298, -13.937], [4.602, 7.261, -13.924], [4.544, 4.42, -13.893], [7.132, 4.46, -13.863], [5.877, 1.934, -12.607], [3.331, 7.858, -11.86], [0.658, 7.84, -11.837], [3.225, 3.921, -11.823], [0.634, 3.93, -11.795], [3.783, 5.893, -10.45], [0.142, 5.887, -10.433], [3.793, 1.972, -10.415], [0.121, 1.975, -10.42], [5.885, 5.868, -9.206], [5.885, 1.983, -9.123], [1.96, 5.88, -8.903], [1.949, 1.965, -8.89], [5.882, 7.82, -7.742], [5.875, 3.95, -7.714], [1.961, 7.833, -7.546], [1.97, 3.931, -7.54], [3.958, 3.92, -6.234], [3.961, 0.003, -6.248], [-0.034, 3.922, -6.244], [-0.04, 0.002, -6.247], [3.921, 5.881, -4.852], [3.921, 1.96, -4.852], [0.0, 5.881, -4.852], [0.0, 1.96, -4.852], [5.881, 1.96, -3.465], [5.881, 5.881, -3.465], [1.96, 1.96, -3.465], [1.96, 5.881, -3.465], [5.881, 3.921, -2.079], [5.881, 0.0, -2.079], [1.96, 3.921, -2.079], [1.96, 0.0, -2.079], [0.0, 0.0, -0.693], [0.0, 3.921, -0.693], [3.921, 0.0, -0.693], [3.921, 3.921, -0.693], [0.0, 1.96, 0.693], [0.0, 5.881, 0.693], [3.921, 1.96, 0.693], [3.921, 5.881, 0.693], [1.96, 5.881, 2.079], [1.96, 1.96, 2.079], [5.881, 5.881, 2.079], [5.881, 1.96, 2.079], [1.96, 0.0, 3.465], [1.96, 3.921, 3.465], [5.881, 0.0, 3.465], [5.881, 3.921, 3.465], [3.921, 3.921, 4.852], [3.921, 0.0, 4.852], [7.841, 3.921, 4.852], [7.841, 0.0, 4.852], [3.92, 5.88, 6.252], [3.92, 1.959, 6.251], [7.84, 5.88, 6.233], [7.841, 1.959, 6.233], [5.893, 5.856, 7.635], [5.893, 1.975, 7.634], [1.945, 5.898, 7.634], [1.946, 1.936, 7.634], [5.91, 7.835, 8.977], [1.932, 3.916, 8.975], [5.957, 3.914, 9.064], [1.883, 7.836, 9.065], [3.894, 3.913, 10.333], [3.944, 7.834, 10.333], [7.757, 7.837, 10.505], [0.083, 3.914, 10.501], [3.911, 1.949, 11.698], [3.917, 5.874, 11.699], [7.829, 5.87, 11.912], [7.832, 1.958, 11.915], [1.883, 6.549, 13.251], [1.88, 1.271, 13.256], [5.929, 2.629, 13.245], [5.931, 5.199, 13.249], [4.424, 7.833, 13.805], [3.367, 3.91, 13.777], [6.63, 7.823, 15.806], [1.268, 3.911, 15.997], [2.676, 5.982, 15.706], [2.683, 1.839, 15.709], [5.209, 2.066, 15.728], [5.197, 5.749, 15.73], [6.732, 3.914, 16.497], [1.142, 7.826, 16.412], [6.605, 6.288, 18.045], [1.275, 2.148, 18.012], [1.271, 5.655, 18.024], [6.604, 1.54, 18.038], [3.873, 7.827, 17.934], [3.944, 3.907, 17.904], [1.233, 7.828, 20.211], [6.738, 3.912, 19.419], [2.685, 5.773, 20.098], [5.134, 1.981, 20.111], [2.683, 2.05, 20.086], [5.133, 5.827, 20.118], [6.641, 7.819, 20.72], [1.007, 3.916, 20.75], [6.524, 2.402, 22.276], [1.136, 6.099, 22.345], [1.145, 1.739, 22.308], [6.536, 5.355, 22.274], [3.776, 3.907, 22.33], [3.859, 7.828, 22.163]]}, "structure_relaxed_in_r2scan": {"lattice_angstrom": [[7.841, 0.0, 0.0], [0.0, 7.841, 0.0], [1.971, 1.948, 40.378]], "species": ["Ga", "Ga", "Ga", "Ga", "Ga", "Ga", "Ga", "Y", "Y", "Ga", "Ga", "Ga", "Ga", "Y", "Si", "Ga", "Si", "Si", "Ge", "Ge", "Ge", "Ge", "Si", "Si", "Si", "Si", "Ge", "Ge", "Ge", "Ge", "Si", "Si", "Si", "Si", "Ge", "Ge", "Ge", "Ge", "Si", "Si", "Si", "Si", "Ge", "Ge", "Ge", "Ge", "Si", "Si", "Si", "Si", "Ge", "Ge", "Ge", "Ge", "Si", "Si", "Si", "Si", "Ge", "Ge", "Ge", "Ge", "Si", "Si", "Si", "Si", "Ge", "Ge", "Ge", "Ge", "Si", "Si", "Si", "Si", "Ge", "Ge", "Ge", "Ge", "Si", "Si", "Si", "Si", "Ge", "Ge", "Ge", "Ge", "Ga", "Ga", "Ga", "Ga", "Y", "Y", "Ga", "Ga", "Ga", "Ga", "Ga", "Ga", "Ga", "Ga", "Ga", "Ga", "Ga", "Ga", "Y", "Y", "Ga", "Ga", "Ga", "Ga", "Ga", "Ga", "Ga", "Ga", "Ga", "Ga", "Ga", "Ga", "Y", "Y"], "cartesian_positions_angstrom": [[5.019, 5.862, -16.61], [0.635, 7.605, -16.034], [3.164, 4.046, -16.058], [3.16, 7.733, -16.015], [0.651, 4.117, -16.01], [7.154, 1.959, -15.49], [4.618, 1.975, -15.47], [1.922, 1.958, -14.014], [1.902, 5.885, -13.95], [7.145, 7.299, -13.943], [4.603, 7.236, -13.95], [4.552, 4.438, -13.926], [7.146, 4.463, -13.893], [5.868, 1.925, -12.6], [3.304, 7.846, -11.873], [0.643, 7.845, -11.839], [3.213, 3.932, -11.827], [0.637, 3.923, -11.793], [3.767, 5.897, -10.448], [0.15, 5.882, -10.438], [3.775, 1.96, -10.417], [0.115, 1.968, -10.409], [5.884, 5.864, -9.202], [5.875, 1.983, -9.107], [1.955, 5.874, -8.898], [1.942, 1.961, -8.885], [5.88, 7.816, -7.745], [5.876, 3.952, -7.712], [1.958, 7.83, -7.554], [1.971, 3.927, -7.548], [3.954, 3.919, -6.235], [3.955, 0.001, -6.251], [-0.028, 3.921, -6.244], [-0.038, 0.001, -6.249], [3.921, 5.881, -4.852], [3.921, 1.96, -4.852], [0.0, 5.881, -4.852], [0.0, 1.96, -4.852], [5.881, 1.96, -3.465], [5.881, 5.881, -3.465], [1.96, 1.96, -3.465], [1.96, 5.881, -3.465], [5.881, 3.921, -2.079], [5.881, 0.0, -2.079], [1.96, 3.921, -2.079], [1.96, 0.0, -2.079], [0.0, 0.0, -0.693], [0.0, 3.921, -0.693], [3.921, 0.0, -0.693], [3.921, 3.921, -0.693], [0.0, 1.96, 0.693], [0.0, 5.881, 0.693], [3.921, 1.96, 0.693], [3.921, 5.881, 0.693], [1.96, 5.881, 2.079], [1.96, 1.96, 2.079], [5.881, 5.881, 2.079], [5.881, 1.96, 2.079], [1.96, 0.0, 3.465], [1.96, 3.921, 3.465], [5.881, 0.0, 3.465], [5.881, 3.921, 3.465], [3.921, 3.921, 4.852], [3.921, 0.0, 4.852], [7.841, 3.921, 4.852], [7.841, 0.0, 4.852], [3.92, 5.881, 6.254], [3.92, 1.96, 6.254], [7.839, 5.88, 6.234], [7.84, 1.96, 6.234], [5.894, 5.859, 7.636], [5.894, 1.975, 7.636], [1.944, 5.897, 7.634], [1.944, 1.937, 7.635], [5.908, 7.838, 8.984], [1.927, 3.917, 8.98], [5.956, 3.916, 9.069], [1.878, 7.837, 9.069], [3.898, 3.914, 10.326], [3.932, 7.835, 10.326], [7.755, 7.835, 10.512], [0.081, 3.914, 10.507], [3.912, 1.952, 11.692], [3.914, 5.875, 11.691], [7.829, 5.87, 11.929], [7.831, 1.958, 11.929], [1.906, 6.549, 13.219], [1.904, 1.276, 13.223], [5.907, 2.625, 13.218], [5.908, 5.197, 13.221], [4.42, 7.832, 13.814], [3.366, 3.913, 13.802], [6.582, 7.829, 15.801], [1.316, 3.911, 16.064], [2.661, 6.019, 15.704], [2.666, 1.803, 15.707], [5.21, 2.114, 15.716], [5.207, 5.706, 15.715], [6.751, 3.909, 16.568], [1.095, 7.829, 16.464], [6.604, 6.294, 18.03], [1.275, 2.126, 18.024], [1.275, 5.69, 18.033], [6.613, 1.507, 18.031], [3.876, 7.826, 18.002], [3.93, 3.912, 17.934], [1.257, 7.831, 20.256], [6.778, 3.907, 19.317], [2.685, 5.761, 20.119], [5.162, 2.033, 20.133], [2.682, 2.063, 20.104], [5.172, 5.781, 20.166], [6.622, 7.825, 20.62], [0.988, 3.932, 20.775], [6.542, 2.443, 22.296], [1.128, 6.156, 22.391], [1.161, 1.745, 22.334], [6.584, 5.232, 22.3], [3.791, 3.907, 22.383], [3.883, 7.83, 22.164]]}}, {"contact_face": "(001)", "contact_strains_percent": [-6.5, -6.5], "area_angstrom2": 61.5, "formula": "Ga52Ge31Si32Y12", "electron_barrier_eV": 0.21, "hole_barrier_eV": 0.83, "interface_energy_J_per_m2": 0.17, "rough_electron_barriers_at_the_semiconductors_upper_and_lower_faces_from_the_field_in_its_middle_eV": [0.28, 0.13], "k_mesh": [4, 4, 1], "largest_force_eV_per_angstrom": 0.07, "relaxation_settled": true, "thickest_mixed_layer_angstrom": 0.2, "contact_atoms": 64, "contact_atoms_over_3.6_angstrom_from_the_semiconductors": 49, "structure_from_the_learned_potential": {"lattice_angstrom": [[7.841, 0.0, 0.0], [0.0, 7.841, 0.0], [0.008, -3.925, 40.525]], "species": ["Ga", "Ga", "Ga", "Ga", "Ga", "Ga", "Ga", "Ga", "Ga", "Ga", "Ga", "Y", "Y", "Y", "Y", "Ge", "Ge", "Ge", "Ga", "Si", "Si", "Si", "Si", "Ge", "Ge", "Ge", "Ge", "Si", "Si", "Si", "Si", "Ge", "Ge", "Ge", "Ge", "Si", "Si", "Si", "Si", "Ge", "Ge", "Ge", "Ge", "Si", "Si", "Si", "Si", "Ge", "Ge", "Ge", "Ge", "Si", "Si", "Si", "Si", "Ge", "Ge", "Ge", "Ge", "Si", "Si", "Si", "Si", "Ge", "Ge", "Ge", "Ge", "Si", "Si", "Si", "Si", "Ge", "Ge", "Ge", "Ge", "Si", "Si", "Si", "Si", "Ga", "Ga", "Ga", "Ga", "Y", "Y", "Y", "Y", "Ga", "Ga", "Ga", "Ga", "Ga", "Ga", "Ga", "Ga", "Ga", "Ga", "Ga", "Ga", "Ga", "Ga", "Ga", "Ga", "Ga", "Ga", "Ga", "Ga", "Ga", "Ga", "Ga", "Ga", "Y", "Y", "Y", "Y", "Ga", "Ga", "Ga", "Ga", "Ga", "Ga", "Ga", "Ga", "Ga", "Ga", "Ga", "Ga"], "cartesian_positions_angstrom": [[3.954, 3.931, -14.371], [5.865, 5.894, -14.373], [1.982, 5.847, -14.381], [3.905, 0.007, -14.372], [7.915, 0.157, -14.287], [-0.061, 3.771, -14.291], [1.816, 2.026, -14.268], [6.037, 1.894, -14.268], [7.845, 5.892, -12.89], [3.924, 1.974, -12.842], [3.919, 5.898, -12.757], [1.912, 3.901, -11.838], [5.933, 3.898, -11.842], [5.938, 0.04, -11.837], [1.917, 0.049, -11.837], [7.845, 1.968, -10.604], [7.848, 5.889, -10.435], [3.929, 1.968, -10.372], [3.928, 5.875, -10.356], [5.977, 1.964, -9.065], [1.877, 1.965, -9.069], [1.947, 5.883, -9.05], [5.909, 5.887, -9.05], [5.901, 0.011, -7.635], [1.946, 0.011, -7.637], [1.944, 3.917, -7.635], [5.901, 3.919, -7.637], [3.922, 3.921, -6.256], [3.921, 0.004, -6.256], [-0.0, 3.919, -6.231], [0.002, 0.005, -6.232], [3.921, 5.881, -4.852], [3.921, 1.96, -4.852], [0.0, 5.881, -4.852], [0.0, 1.96, -4.852], [5.881, 1.96, -3.465], [5.881, 5.881, -3.465], [1.96, 1.96, -3.465], [1.96, 5.881, -3.465], [5.881, 3.921, -2.079], [5.881, 0.0, -2.079], [1.96, 3.921, -2.079], [1.96, 0.0, -2.079], [0.0, 0.0, -0.693], [0.0, 3.921, -0.693], [3.921, 0.0, -0.693], [3.921, 3.921, -0.693], [0.0, 1.96, 0.693], [0.0, 5.881, 0.693], [3.921, 1.96, 0.693], [3.921, 5.881, 0.693], [1.96, 5.881, 2.079], [1.96, 1.96, 2.079], [5.881, 5.881, 2.079], [5.881, 1.96, 2.079], [1.96, 0.0, 3.465], [1.96, 3.921, 3.465], [5.881, 0.0, 3.465], [5.881, 3.921, 3.465], [3.921, 3.921, 4.852], [3.921, 0.0, 4.852], [7.841, 3.921, 4.852], [7.841, 0.0, 4.852], [3.912, 5.88, 6.243], [3.912, 1.959, 6.244], [7.849, 5.88, 6.243], [7.849, 1.959, 6.243], [5.88, 1.954, 7.61], [5.88, 5.875, 7.608], [1.959, 1.954, 7.657], [1.959, 5.876, 7.655], [5.879, 3.914, 8.985], [5.879, 7.834, 8.986], [1.96, 7.834, 9.06], [1.959, 3.915, 9.056], [3.936, 3.912, 10.448], [7.821, 3.914, 10.448], [7.82, 7.835, 10.452], [3.938, 7.833, 10.452], [7.443, 5.871, 11.718], [4.302, 5.87, 11.72], [7.444, 1.954, 11.719], [4.301, 1.954, 11.722], [1.952, 3.904, 13.197], [1.954, 7.823, 13.188], [5.875, 7.828, 13.37], [5.877, 3.905, 13.378], [3.862, 1.949, 14.197], [0.043, 5.864, 14.195], [0.046, 1.946, 14.195], [3.866, 5.862, 14.195], [5.88, 1.823, 15.802], [1.957, 5.72, 15.841], [1.956, 2.112, 15.848], [5.88, 6.006, 15.807], [0.164, 7.827, 15.807], [4.053, 3.908, 15.823], [7.716, 3.908, 15.821], [3.767, 7.828, 15.807], [1.958, 2.482, 18.301], [5.878, 6.402, 18.26], [7.266, 3.906, 18.261], [3.34, 7.824, 18.255], [5.879, 1.353, 18.233], [1.958, 5.275, 18.275], [0.547, 7.823, 18.268], [4.469, 3.905, 18.272], [3.945, 1.943, 19.786], [7.853, 5.866, 19.795], [7.817, 1.958, 19.787], [3.908, 5.881, 19.789], [5.892, 7.819, 21.007], [1.963, 3.903, 21.031], [5.882, 3.937, 21.019], [1.957, 7.845, 21.013], [7.821, 1.965, 22.222], [3.909, 5.889, 22.225], [3.948, 1.96, 22.222], [7.859, 5.882, 22.24], [5.883, 2.584, 23.76], [1.988, 6.424, 23.795], [1.97, 1.423, 23.722], [5.864, 5.409, 23.777], [-0.5, 7.872, 23.777], [3.348, 3.929, 23.75], [8.353, 3.911, 23.779], [4.509, 7.858, 23.747]]}, "structure_relaxed_in_r2scan": {"lattice_angstrom": [[7.841, 0.0, 0.0], [0.0, 7.841, 0.0], [-0.0, -3.929, 40.611]], "species": ["Ga", "Ga", "Ga", "Ga", "Ga", "Ga", "Ga", "Ga", "Ga", "Ga", "Ga", "Y", "Y", "Y", "Y", "Ge", "Ge", "Ge", "Ga", "Si", "Si", "Si", "Si", "Ge", "Ge", "Ge", "Ge", "Si", "Si", "Si", "Si", "Ge", "Ge", "Ge", "Ge", "Si", "Si", "Si", "Si", "Ge", "Ge", "Ge", "Ge", "Si", "Si", "Si", "Si", "Ge", "Ge", "Ge", "Ge", "Si", "Si", "Si", "Si", "Ge", "Ge", "Ge", "Ge", "Si", "Si", "Si", "Si", "Ge", "Ge", "Ge", "Ge", "Si", "Si", "Si", "Si", "Ge", "Ge", "Ge", "Ge", "Si", "Si", "Si", "Si", "Ga", "Ga", "Ga", "Ga", "Y", "Y", "Y", "Y", "Ga", "Ga", "Ga", "Ga", "Ga", "Ga", "Ga", "Ga", "Ga", "Ga", "Ga", "Ga", "Ga", "Ga", "Ga", "Ga", "Ga", "Ga", "Ga", "Ga", "Ga", "Ga", "Ga", "Ga", "Y", "Y", "Y", "Y", "Ga", "Ga", "Ga", "Ga", "Ga", "Ga", "Ga", "Ga", "Ga", "Ga", "Ga", "Ga"], "cartesian_positions_angstrom": [[3.954, 3.934, -14.394], [5.848, 5.894, -14.388], [1.996, 5.86, -14.394], [3.887, 0.008, -14.396], [7.955, 0.178, -14.262], [-0.105, 3.75, -14.257], [1.782, 2.067, -14.203], [6.065, 1.859, -14.21], [7.845, 5.889, -12.902], [3.926, 1.973, -12.85], [3.921, 5.896, -12.776], [1.914, 3.905, -11.783], [5.921, 3.894, -11.79], [5.933, 0.035, -11.786], [1.924, 0.047, -11.79], [7.843, 1.97, -10.61], [7.845, 5.891, -10.421], [3.92, 1.958, -10.371], [3.922, 5.88, -10.396], [5.969, 1.965, -9.067], [1.873, 1.964, -9.064], [1.959, 5.886, -9.067], [5.887, 5.884, -9.07], [5.894, 0.002, -7.653], [1.953, 0.003, -7.65], [1.951, 3.926, -7.652], [5.891, 3.926, -7.651], [3.921, 3.921, -6.258], [3.923, 0.001, -6.258], [0.0, 3.92, -6.243], [0.002, 0.001, -6.243], [3.921, 5.881, -4.852], [3.921, 1.96, -4.852], [0.0, 5.881, -4.852], [0.0, 1.96, -4.852], [5.881, 1.96, -3.465], [5.881, 5.881, -3.465], [1.96, 1.96, -3.465], [1.96, 5.881, -3.465], [5.881, 3.921, -2.079], [5.881, 0.0, -2.079], [1.96, 3.921, -2.079], [1.96, 0.0, -2.079], [0.0, 0.0, -0.693], [0.0, 3.921, -0.693], [3.921, 0.0, -0.693], [3.921, 3.921, -0.693], [0.0, 1.96, 0.693], [0.0, 5.881, 0.693], [3.921, 1.96, 0.693], [3.921, 5.881, 0.693], [1.96, 5.881, 2.079], [1.96, 1.96, 2.079], [5.881, 5.881, 2.079], [5.881, 1.96, 2.079], [1.96, 0.0, 3.465], [1.96, 3.921, 3.465], [5.881, 0.0, 3.465], [5.881, 3.921, 3.465], [3.921, 3.921, 4.852], [3.921, 0.0, 4.852], [7.841, 3.921, 4.852], [7.841, 0.0, 4.852], [3.91, 5.881, 6.242], [3.91, 1.959, 6.242], [7.852, 5.88, 6.242], [7.852, 1.959, 6.241], [5.882, 1.957, 7.606], [5.88, 5.876, 7.608], [1.96, 1.954, 7.654], [1.96, 5.878, 7.656], [5.881, 3.914, 8.997], [5.881, 7.838, 8.994], [1.96, 7.837, 9.062], [1.96, 3.915, 9.052], [3.939, 3.911, 10.442], [7.823, 3.913, 10.443], [7.816, 7.832, 10.448], [3.946, 7.834, 10.447], [7.431, 5.868, 11.708], [4.314, 5.868, 11.708], [7.438, 1.955, 11.708], [4.321, 1.955, 11.712], [1.96, 3.913, 13.132], [1.961, 7.826, 13.129], [5.88, 7.832, 13.382], [5.882, 3.91, 13.402], [3.854, 1.952, 14.188], [0.054, 5.868, 14.183], [0.064, 1.95, 14.184], [3.86, 5.866, 14.177], [5.884, 1.807, 15.793], [1.961, 5.69, 15.822], [1.96, 2.163, 15.838], [5.877, 6.043, 15.801], [0.208, 7.832, 15.79], [4.058, 3.918, 15.809], [7.721, 3.914, 15.807], [3.72, 7.829, 15.787], [1.962, 2.427, 18.296], [5.886, 6.344, 18.246], [7.318, 3.914, 18.243], [3.406, 7.831, 18.243], [5.881, 1.404, 18.218], [1.962, 5.326, 18.268], [0.51, 7.831, 18.249], [4.424, 3.912, 18.25], [3.947, 1.952, 19.785], [7.853, 5.874, 19.799], [7.817, 1.958, 19.777], [3.914, 5.878, 19.783], [5.889, 7.83, 21.02], [1.953, 3.908, 21.052], [5.883, 3.931, 21.045], [1.962, 7.835, 21.037], [7.818, 1.952, 22.284], [3.906, 5.88, 22.287], [3.946, 1.957, 22.287], [7.858, 5.88, 22.313], [5.887, 2.602, 23.839], [1.988, 6.438, 23.915], [1.959, 1.406, 23.794], [5.863, 5.414, 23.882], [-0.5, 7.859, 23.865], [3.321, 3.929, 23.816], [8.354, 3.901, 23.862], [4.518, 7.835, 23.812]]}}], "notes_on_the_results": {"notes": ["the chemical potentials given are in the middle of the range that the two crystals allow; the search could add or remove atoms at those, as if from a reservoir, and the interface energy includes what that gained; had the two crystals been their only source, with pure elements left over, the same cells would give about 0.9 J/m², or less if those elements reacted in turn", "at electron barriers under 0.13 eV the Fermi level is inside r²SCAN's own conduction band, whose electrons may hold the barrier up", "at hole barriers under 0.13 eV the Fermi level is inside r²SCAN's own valence band, whose holes may hold the barrier up"]}, "run_times": ["structure search with the learned potential PET-MAD, 4 runs (120 to 188 atoms): 506 to 786 s each on 16 vCPUs (AMD EPYC).", "r²SCAN relaxation in our DFT code, 4 runs (120 to 188 atoms): 84 to 276 s each on 16 vCPUs (AMD EPYC, Intel Xeon).", "r²SCAN single point in our DFT code (188 atoms): 243 s on 60 vCPUs (AMD EPYC).", "r²SCAN single point in our DFT code (148 atoms): 99 s on 60 vCPUs (AMD EPYC).", "r²SCAN single point in our DFT code, 2 runs (120 to 127 atoms): 123 to 138 s each on 16 vCPUs (AMD EPYC)."]}